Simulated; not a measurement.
{"formula": "TaSeS", "space_group": "R3m", "property": "Bader charges", "method": {"name": "r²SCAN+rVV10, with Bader's analysis of the density", "program": "our DFT code", "known_error": "In our tests on over 100 crystals, our DFT code's and VASP's mean charges of an element differed by 0.01 e in the median, and by about 0.3 e at most, in perchlorates, where our DFT code's match a calculation with all the electrons."}, "notes": ["A Bader charge is not an oxidation state: in a salt it's usually smaller, and in an alloy it also counts how the atoms share the space.", "Our own script averages the atoms' charges, and gives any maximum of the density on a bond between two like atoms of a non-metal or metalloid to those atoms.", "Electrons between the atoms, as in an electride, count as an atom's unless the density has a maximum there.", "The values leave out spin–orbit coupling.", "The remaining notes are on the crystal's structure and ground state.", "The magnetic orders were compared without spin–orbit coupling, which is strong on Ta, and can change which is lowest."], "caution": "The crystal's structure or ground state is in some doubt; see the notes after the results.", "structure": {"cell": {"a": 3.39, "c": 19.016}, "sites": [["Ta", "3a", 0, 0, 0], ["Se", "3a", 0, 0, 0.2435], ["S", "3a", 0, 0, 0.4126]], "relaxed_in": "r²SCAN+rVV10", "starting_structure": "a calculated one from the Open Quantum Materials Database"}, "values": {"mean_charges_e": {"Ta": 1.75, "Se": -0.78, "S": -0.97}, "mean_basin_volumes_Å3": {"Ta": 13.2, "Se": 25.9, "S": 23.9}}, "ground_state": {"method": "r²SCAN+rVV10", "program": "our DFT code", "energy_above_hull_meV_per_atom": 7, "magnetic_order": "ferromagnetic", "kind_of_order_is_decided_in_this_method": false}, "notes_on_the_results": {"notes": ["The remaining notes are on the crystal's structure and ground state.", "Another structure of this formula, one from our own calculations in space group Pmma, lies 5 meV per atom below the crystal.", "The magnetic order is undecided, since the lowest states are too close to rank with confidence. DFT often gives a metal weak moments that the real one lacks, so this one's may not be real."]}, "run_times": {"this_property": ["Our DFT code, r²SCAN+rVV10 single point with Bader charges (3 atoms, 4,000 k-points, spin-polarised): 35 s on 16 vCPUs (AMD EPYC)."]}}